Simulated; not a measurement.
{"formula": "Sr3Au4P2", "space_group": "C2/m", "property": "Bader charges", "method": {"name": "r²SCAN, with Bader's analysis of the density", "program": "our DFT code", "known_error": "In our tests on over 100 crystals, our DFT code's and VASP's mean charges of an element differed by 0.01 e in the median, and by about 0.3 e at most, in perchlorates, where our DFT code's match a calculation with all the electrons."}, "notes": ["A Bader charge is not an oxidation state: in a salt it's usually smaller, and in an alloy it also counts how the atoms share the space.", "Our own script averages the atoms' charges, and gives any maximum of the density on a bond between two like atoms of a non-metal or metalloid to those atoms.", "Electrons between the atoms, as in an electride, count as an atom's unless the density has a maximum there.", "The values leave out spin–orbit coupling."], "values": {"mean_charges_e": {"Sr": 1.48, "Au": -0.71, "P": -0.8}, "mean_basin_volumes_Å3": {"Sr": 18.4, "Au": 27.7, "P": 24.7}}, "structure": {"cell": {"a": 11.397, "b": 4.419, "c": 8.865, "beta": 105.41}, "sites": [["Sr", "2a", 0, 0, 0], ["Sr", "4i", 0.335, 0, 0.3402], ["Au", "4i", 0.0566, 0, 0.3763], ["Au", "4i", 0.2828, 0, 0.9277], ["P", "4i", 0.3934, 0, 0.7185]], "relaxed_in": "r²SCAN", "starting_structure": "a calculated one from the Alexandria database"}, "ground_state": {"method": "r²SCAN", "program": "our DFT code", "energy_above_hull_meV_per_atom": 23, "magnetic_order": "none"}, "run_times": {"this_property": ["Our DFT code, r²SCAN single point with Bader charges (9 atoms, 480 k-points): 14 s on 16 vCPUs (AMD EPYC)."]}}